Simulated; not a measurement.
{"formula": "Hf11Ni4Zn9", "space_group": "Cmmm", "property": "Bader charges", "method": {"name": "r²SCAN, with Bader's analysis of the density", "program": "our DFT code", "known_error": "In our tests on over 100 crystals, our DFT code's and VASP's mean charges of an element differed by 0.01 e in the median, and by about 0.3 e at most, in perchlorates, where our DFT code's match a calculation with all the electrons."}, "notes": ["Sites are numbered by element in the order of the structure's list, and are given only where an element's atoms differ by 0.05 e or more.", "A Bader charge is not an oxidation state: in a salt it's usually smaller, and in an alloy it also counts how the atoms share the space.", "Our own script averages the atoms' charges, and gives any maximum of the density on a bond between two like atoms of a non-metal or metalloid to those atoms.", "Electrons between the atoms, as in an electride, count as an atom's unless the density has a maximum there.", "The values leave out spin–orbit coupling.", "The remaining notes are on the crystal's structure and ground state.", "r²SCAN can give a metal moments that are too large, or that the real one lacks, and can choose the wrong order."], "caution": "The crystal's structure or ground state is in some doubt; see the notes after the results.", "values": {"mean_charges_e": {"Hf": 1.28, "Ni": -1.55, "Zn": -0.87}, "charges_of_unlike_sites_e": {"Hf1": 1.13, "Hf2": 1.53, "Hf3": 0.95, "Hf4": 1.53, "Hf5": 1.23, "Zn1": -0.45, "Zn2": -0.93, "Zn3": -0.92}, "mean_basin_volumes_Å3": {"Hf": 15.7, "Ni": 17.1, "Zn": 18.4}}, "structure": {"cell": {"a": 12.82, "b": 19.447, "c": 3.257}, "sites": [["Hf", "2a", 0, 0, 0], ["Hf", "4g", 0.3014, 0, 0], ["Hf", "4i", 0, 0.1641, 0], ["Hf", "4i", 0, 0.3687, 0], ["Hf", "8p", 0.2393, 0.1703, 0], ["Ni", "8q", 0.1522, 0.3998, 0.5], ["Zn", "2c", 0.5, 0, 0.5], ["Zn", "8q", 0.105, 0.2639, 0.5], ["Zn", "8q", 0.1425, 0.0704, 0.5]], "relaxed_in": "r²SCAN", "starting_structure": "a calculated one from the Alexandria database"}, "ground_state": {"method": "r²SCAN", "program": "our DFT code", "energy_above_hull_meV_per_atom": 3, "magnetic_order": "antiferromagnetic", "kind_of_order_is_decided_in_this_method": false}, "notes_on_the_results": {"notes": ["The remaining notes are on the crystal's structure and ground state.", "The magnetic order is undecided, since the lowest states are too close to rank with confidence."]}, "run_times": {"this_property": ["Our DFT code, r²SCAN single point with Bader charges (48 atoms, 128 k-points, spin-polarised): 2.6 h on 16 vCPUs (Intel Xeon)."]}}